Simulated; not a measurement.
{"formula": "NbTe2", "space_group": "R3m", "property": "optical response and colour of a metal", "method": {"name": "r²SCAN+rVV10", "program": "dft", "known_error": "In our tests on 21 metals, its reflectance near 633 nm missed the measured one by 4 percentage points in the median, but by 19 to 28 in copper, TiN and AuAl₂, and in an earlier test by 38 in VN."}, "notes": ["The spectrum is that of independent particles, without local fields or spin–orbit coupling. The free electrons' damping isn't calculated, but taken as 0.1 eV. The transitions between bands are smeared by 0.1 eV, and their lifetimes, which would smooth peaks and dips, are left out.", "A reflectance is a flat surface's at normal incidence, and the colour is that of its mirror reflection in daylight. They and ε are means over polarisations. The film is free-standing and has that mean ε, and the sunlight is AM1.5G. The sphere is far smaller than the wavelength, and a value for a range is a mean over photon energy. The dip is the lowest clear local minimum from 390 to 750 nm, and its place is only rough.", "These are the figures of the magnetic order that is given, and can change much with that order. The plasma energy and colour can be far off if the moments are false. Local fields would change ε most for light polarised perpendicular to its layers.", "The lowest plasmon is taken as the first energy at which ε₁ rises through zero with an ε₂ under 2, or under 5 if that zero is sharp. The strongest peak of energy loss can lie far higher.", "The remaining notes are on the crystal's structure and ground state.", "r²SCAN+rVV10 can give a metal moments that are too large, or that the real one lacks, and can choose the wrong order."], "caution": "The crystal's structure or ground state is in some doubt; see the notes after the results.", "values": {"unscreened_plasma_energy_of_free_electrons_eV": 1.67, "least_unscreened_plasma_energy_over_polarisations_eV": 1.01, "polarisation_of_plasmon_and_onset": "across c", "lowest_plasmon_eV": 6.97, "interband_onset_eV": 0.59, "reflectance_percent": {"450 nm": 36, "550 nm": 40, "633 nm": 37, "650 nm": 37}, "permittivity_at_633_nm": {"ε1": 14, "ε2": 7.5}, "dip_in_reflectance": {"wavelength_nm": 450, "reflectance_percent": 36}, "interband_ε2": {"0.5 eV": 4.1, "0.75 eV": 7.9, "1 eV": 7.9, "1.25 eV": 8.8, "1.5 eV": 7.1, "2 eV": 7.7, "3 eV": 9.3, "5 eV": 11}, "colour_CIELAB": {"L*": 69, "a*": -4, "b*": 3, "C*": 5}, "sunlight_absorbed_by_an_opaque_piece_percent": 63, "daylight_through_a_10_nm_film_percent": 36, "width_of_hyperbolic_range_eV": 0.06, "absorption_of_a_small_sphere_in_water_um2_per_um3": {"400 to 700 nm": 7.2, "700 to 1350 nm": 3.4}, "mean_interband_ε2_from_800_to_2500_nm": 7.6}, "structure": {"cell": {"a": 3.708, "c": 20.865}, "sites": [["Nb", "3a", 0, 0, 0], ["Te", "3a", 0, 0, 0.2464], ["Te", "3a", 0, 0, 0.4208]], "relaxed_in": "r²SCAN+rVV10", "starting_structure": "a calculated one from the Open Quantum Materials Database"}, "ground_state": {"method": "r²SCAN+rVV10", "program": "dft", "energy_above_hull_meV_per_atom": 0, "magnetic_order": "ferromagnetic", "kind_of_order_is_decided_in_this_method": false}, "notes_on_the_results": {"notes": ["The free electrons' plasma energy is 1.67 eV (1.9 across c and 1.0 along c). The plasmon is given for light polarised across c, where the crystal conducts best. That polarisation's ε₁ first rises through zero at 0.43 eV, but with an ε₂ of 4.6 that is too damped to count as a plasmon. With such a loss a zero counts only if its width is under a fifth of its energy, and this one's width is 0.10 eV, which depends on the assumed damping. The lowest zero that is sharp, or has little loss, is the plasmon at 6.97 eV. By axis, the lowest plasmons are: 6.97 eV (a zero at 0.43 eV is too damped) across c and none under 8 eV (a zero at 0.19 eV is too damped) along c.", "Up to 8 eV, the mean ε₂ of the transitions between bands has local peaks of 9.1 at 1.2 eV, 12 at 2.4 eV and 18 at 3.7 eV. For light polarised across c, the ε₂ of the transitions between bands first reaches 1 at 0.59 eV. A clear window, in which it stays under 1 just above the plasmon, is looked for only where the plasmon lies under 5 eV.", "Between 0.5 and 5 eV, a small sphere of it in water absorbs with its most prominent peak at 2.60 eV, where its cross-section for each volume is 10 μm² per μm³ and ε is 8.0 + 12i for the polarisation that absorbs most. By 5 eV that cross-section has risen further, to 48. The sphere's plasmon needs ε₁ near −3.5 and a small ε₂.", "From 0.3 eV, the lowest energy that is looked at, to 0.36 eV the crystal is hyperbolic: ε₁ is negative for one polarisation and positive for another, and in both larger in size than ε₂. The loss matters least at 0.30 eV, where ε is −18 + 12i across c and 14 + 4.4i along c. Its upper end is set by the negative ε₁, and just beyond it ε is −6.2 + 6.8i across c.", "The remaining notes are on the crystal's structure and ground state.", "The magnetic order is undecided, since the lowest states are too close to rank with confidence."]}, "run_times": {"this_property": ["r²SCAN+rVV10 single point with independent-particle optics (3 atoms, 3,136 k-points, 52 bands, k·p interpolation between the k-points, spin-polarised): 42 s on 16 vCPUs (AMD EPYC)."]}}